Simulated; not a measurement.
{"formula": "InAlP2", "space_group": "P-4m2", "property": "point defect", "of": {"defect": "Ce on In's site"}, "method": {"name": "r²SCAN supercell at one k-point, searched from several starting structures in PBEsol, corrected for its size, and set against HSE06's band edges, with the energies of the states that are stable or nearly so from a larger supercell of 96 atoms", "program": "VASP 6.6.1, with our DFT code for the band edges and the permittivity, and pydefect 0.10.1 for the correction", "known_error": "Levels of a 4f shell weren't checked against measurement, but in r²SCAN Eu's lay 1.1 and 2.9 eV nearer the valence band, in two crystals, than an empirical model of spectra puts them; formation energies were 0.5 eV off for Schottky and Frenkel pairs, nearly all in halides, and a like calculation of neutral oxygen vacancies was 0.8 eV off; those tests had no larger supercell."}, "notes": ["Where Ce has a partly filled d or f shell, its levels are less sure, since r²SCAN misplaces such a shell. Spin–orbit coupling is left out, though it is strong in the f shell of Ce.", "The remaining notes are on the crystal's structure and ground state.", "The gap in r²SCAN is typically 20 to 30% too narrow, by our tests."], "caution": "Some of these results are doubtful; see the notes after them.", "structure": {"cell": {"a": 4.017, "c": 5.693}, "sites": [["In", "1a", 0, 0, 0], ["Al", "1c", 0.5, 0.5, 0.5], ["P", "2g", 0, 0.5, 0.2725]], "relaxed_in": "r²SCAN", "starting_structure": "a calculated one, made by putting other elements into a structure from the Materials Project or the Crystallography Open Database and relaxing it with the learned potential PET-OMat"}, "values": {"host_band_gap_eV": 2.27, "stable_charges": [1, 0], "transition_levels": [{"charges": "+1/0", "above_valence_band_eV": 0.4, "below_conduction_band_eV": 1.88}], "formation_energy_with_fermi_level_at_valence_band_top_eV": {"+1": 1.89, "0": 2.29, "-1": 4.85, "-2": 7.58}, "formation_energy_with_fermi_level_in_mid_gap_eV": 2.29, "growth_for_these_energies": {"favours_the_defect": "most", "chemical_potentials_from_elements_at_0_K_eV": {"Ce": -3.44, "In": -0.66}, "in_equilibrium_with": ["the phases into which the crystal would decompose, in its place", "solid AlP from the Materials Project", "solid CeP from the Materials Project"]}, "unpaired_electrons": {"+1": 0, "0": 1}, "capture_of_a_carrier": {"charge_before": 1, "captures": "electron", "zero_phonon_line_eV": 1.88, "relaxation_energy_eV": 0.14, "mean_phonon_energy_meV": 39, "huang_rhys_factor": 3.6, "classical_barrier_to_nonradiative_capture_eV": 5.21, "emission_peak_if_radiative_eV": 1.73, "emission_width_at_300_K_eV": 0.22}}, "ground_state": {"method": "r²SCAN", "program": "our DFT code", "energy_above_hull_meV_per_atom": 14, "magnetic_order": "none"}, "notes_on_the_results": {"notes": ["Charges from +1 to −3 were calculated, in a supercell of 48 atoms whose images lie 10.6 Å apart. There, at one mean-value k-point, away from Γ, VASP relaxed 19 defect structures with PBEsol, and then, with r²SCAN, the best at each charge that the defect held. A relaxation stops, often at its first step in the second functional, once it is predicted to gain under 4 meV more in the first or 8 meV in the second, and that gain is counted. One that runs out of steps may have up to 50 meV left. The size correction (after Kumagai and Oba) uses a static permittivity of 10.9.", "Aligned by the mean electrostatic potential, HSE06's valence-band top lies 0.28 eV below r²SCAN's, and its conduction-band bottom 0.08 eV above r²SCAN's, whose gap is 1.92 eV with the supercell's settings. Unless it is said below, a deep level stays put while those edges move, so its depth changes by that edge's shift.", "With r²SCAN, VASP also relaxed the states that are stable or nearly so in a larger supercell, of 96 atoms whose images lie 13.9 Å apart, and corrected them likewise. That changed their energies by +0.05 eV at +1, +0.09 eV at 0 and +0.17 eV at −1. The results include those changes, while the structures, the relaxation that follows a capture and any other state's energy are the first cell's. Counting from the valence-band top, the first cell alone gave (+1/0) at 0.35 eV.", "No negative state was found to be stable in the gap (though the crossing (0/−1) lies only 0.29 eV inside the conduction band).", "At a charge of +1, it has 4 P at 2.69 to 2.74 Å, where In had 4 P at 2.54 Å. At a charge of 0, with one unpaired electron and 96% of the atoms' spin on one Ce, it has 4 P at 2.75 Å, where In had 4 P at 2.54 Å.", "These energies put the crystal 14 meV per atom above its competing phases of other formulas, which is within the functional's error, so it is taken as level with them, which narrows the chemical potentials' range or fixes them.", "At a charge of +1 the defect can capture an electron from the conduction-band bottom, which frees 1.88 eV. The atoms then move, by 1.4 amu^½ Å in mass-weighted distance, and give 0.14 eV to phonons, so the emission peaks at 1.73 eV. Of that relaxation, 0.06 eV is the correction for the cell's size, mostly for the ions' polarisation beyond it. The motion and its forces are only those within the cell. By the forces that set off that motion, the phonons' mean energy is 39 meV, and so the Huang–Rhys factor is 3.6. That makes the band 0.18 eV wide at half its height in the cold, and 0.22 eV at 300 K. The two states' parabolas cross 5.2 eV up, which is the classical barrier to capture without light. Any error in HSE06's gap passes into these energies. Stiff modes rule the phonons' mean energy, so the Huang–Rhys factor is a lower bound. This isn't the light of a transition within Ce's own d or f shells, which wasn't calculated. In our tests in GaN, this method's emission peaks were 0.15 to 0.9 eV too low.", "With the Fermi level at the valence-band top, the formation energy is 10.86 eV at a charge of −3. By these runs that charge is never stable, and in a larger cell the defect may not keep it.", "At a charge of −1, where it isn't stable, the last carriers may be the band's own, which only so small a cell holds near the defect. Only the nearest neighbours are listed, so longer bonds may be left out.", "The remaining notes are on the crystal's structure and ground state.", "Another structure of this formula, one from Alexandria in space group I-42d, lies 14 meV per atom below the crystal."]}, "run_times": {"this_property": ["Our DFT code, r²SCAN single point (4 atoms, 96 k-points): 8 s on 4 vCPUs (Intel Xeon Platinum 8259CL).", "Our DFT code, HSE06 single point with band energies (4 atoms, 108 k-points, bands at 2 k-points): 9 s on 16 vCPUs (AMD EPYC).", "Our DFT code, r²SCAN single point with band energies (4 atoms, 245 k-points, bands at 4 k-points): 7 s on 4 vCPUs (AMD EPYC 7R43).", "Our DFT code, r²SCAN DFPT Γ-point phonons, permittivity and Born charges with their ground state (4 atoms, 150 k-points, 700-point k-mesh for the density and further k-points of its own for the field's response): 51 s on 4 vCPUs (Intel Xeon).", "pydefect, finite-size charge corrections, 24 runs: 2 to 3 s each on 4 vCPUs, summing to 51 s.", "Its runs, timed or not, include those on the perfect crystal, and any on an element, but not those behind its hull of competing phases."]}}